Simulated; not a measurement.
{"formula": "NiPt2", "space_group": "C2/m", "property": "relaxed structure and formation energy", "method": {"name": "r²SCAN", "program": "our DFT code", "known_error": "On magnetic metals in our tests, it missed measured formation enthalpies by 0.08 eV per atom and volumes by 2% on average. Its competing phases and elements may have used any of our builds. Put on one zero, their energies agreed within 0.13 meV per atom in nine of ten, but about one magnetic run in fifty ended in another state."}, "notes": ["A learned potential took the relaxation's first steps, and DFT finished it. No distortion of lower symmetry was looked for, except any that an order of spins or orbitals brings, so the crystal may be unstable against one.", "The values with spin–orbit coupling rest on a further run, with no atom moved and the spins started along c. All the others leave it out. In our tests on six compounds, our DFT code and VASP differed by 0.01 eV per atom on average in the coupling's effect on the formation energy.", "The hull is built from a list of measured and predicted phases of these elements, in the same method. Most of those were relaxed by a learned potential and then loosely by DFT, which in a few left the potential's cell as it was.", "In our tests the cohesive energies of 22 transition metals missed by 0.4 eV per atom on average, and a compound carries its elements' errors in proportion.", "The states at the Fermi level are averaged over about 0.1 eV.", "A label such as Pt1 counts that element's sites, in the structure's order.", "The formation energy is relative to ferromagnetic fcc Ni and fcc Pt.", "r²SCAN can give a metal moments that are too large, or that the real one lacks, and can choose the wrong order."], "caution": "Some of these results are doubtful; see the notes after them.", "structure": {"cell": {"a": 9.029, "b": 2.742, "c": 7.485, "beta": 114.91}, "sites": [["Ni", "4i", 0.1736, 0, 0.0906], ["Pt", "4i", 0.169, 0, 0.5914], ["Pt", "4i", 0.4901, 0, 0.221]], "relaxed_in": "r²SCAN", "before_relaxation": {"source": "a calculated one from the Alexandria database", "space_group": "C2/m", "cell": {"a": 9.049, "b": 2.771, "c": 7.498, "beta": 114.54}, "sites": [["Ni", "4i", 0.1745, 0, 0.0835], ["Pt", "4i", 0.1676, 0, 0.5912], ["Pt", "4i", 0.4967, 0, 0.224]]}}, "values": {"formation_energy_eV_per_atom": -0.094, "energy_above_hull_meV_per_atom": 30, "cohesive_energy_eV_per_atom": 5.43, "band_gap_eV": 0.0, "states_at_fermi_level_per_eV_per_atom": 0.75, "unenhanced_sommerfeld_coefficient_mJ_per_K2_per_mol_of_atoms": 1.76, "density_g_per_cm3": 17.74, "volume_Å3_per_atom": 14.01, "magnetic_order": "antiferromagnetic", "kind_of_order_is_decided_in_this_method": false, "net_moment_μB_per_formula_unit": 0.0, "formation_energy_with_spin_orbit_eV_per_atom": -0.081, "band_gap_with_spin_orbit_eV": 0.0, "states_at_fermi_level_with_spin_orbit_per_eV_per_atom": 0.8, "dimensions_of_bonding": 3, "is_polar": false, "nearest_neighbours_Å": {"Ni–Pt": 2.57}, "neighbours": {"Ni": "7 Pt at 2.57 to 2.63 Å and 5 Ni (2 at 2.68, 2 at 2.74 and 1 at 2.84 Å) [cuboctahedron]", "Pt1": "2 Ni at 2.59 Å and 10 Pt at 2.74 to 2.90 Å [cuboctahedron]", "Pt2": "5 Ni (2 at 2.57, 1 at 2.60 and 2 at 2.63 Å) and 7 Pt at 2.74 to 2.90 Å [cuboctahedron]"}, "lowest_mixture_of_other_formulas": [{"formula": "Ni3Pt5", "space_group": "P4/mmm", "share_of_atoms": 0.727, "formation_energy_eV_per_atom": -0.125, "structure_is_from": "Alexandria"}, {"formula": "Ni2Pt7", "space_group": "P-31m", "share_of_atoms": 0.273, "formation_energy_eV_per_atom": -0.093, "structure_is_from": "Alexandria"}], "energy_above_that_mixture_meV_per_atom": 22}, "notes_on_the_results": {"notes": ["The crystal lies 30 meV per atom above another structure of this formula, one from Alexandria in space group I4/mmm. That structure has a formation energy of −0.125 eV per atom and 13.9 Å³ per atom, and is listed with 3 atoms in its primitive cell. On its own mesh of k-points, that structure's gap is zero in r²SCAN.", "The magnetic order is undecided, since the lowest states are too close to rank with confidence."]}, "run_times": {"relaxation_and_ground_state": ["The learned potential PET-OMat, first guess at the structure, which DFT may not use (6 atoms): 8 s on 4 vCPUs (AMD EPYC).", "Our DFT code, r²SCAN single point, 6 runs (6 atoms): from 14 s (120 k-points, spin-polarised) to 42 s (600 k-points, spin-polarised, light settings) on 4 vCPUs (AMD EPYC), summing to 2.6 min.", "Our DFT code, r²SCAN single point, 14 runs (spin-polarised): from 11 s (12 atoms, 288 k-points, light settings) to 30 s (12 atoms, 320 k-points, light settings) on 16 vCPUs (AMD EPYC), summing to 4.6 min.", "Our DFT code, r²SCAN relaxation, 5 runs (spin-polarised): from 23 s (6 atoms, 525 k-points, 6 steps) to 51 s (12 atoms, 540 k-points, 4 steps) on 16 vCPUs (AMD EPYC), summing to 2.6 min.", "Our DFT code, r²SCAN single point with band energies (12 atoms, 540 k-points, bands at 314 k-points, spin-polarised): 58 s on 16 vCPUs (AMD EPYC).", "Our DFT code, r²SCAN single point with density of states (12 atoms, 144 k-points, 1,152-point k-mesh for the density of states, spin-polarised): 34 s on 16 vCPUs (AMD EPYC).", "Our DFT code, r²SCAN+SOC single point with density of states (12 atoms, 144 k-points, 1,152-point k-mesh for the density of states): 2.1 min on 16 vCPUs (AMD EPYC).", "Together these used 3.1 vCPU-hours."]}}